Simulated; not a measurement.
{"step": "SiHCl3* → SiHCl2* + Cl*", "covered_by": "(EtCp)*, 5 in the cell, or 3.4 a nm²", "abbreviations": {"EtCp": "ethylcyclopentadienyl, C7H9"}, "face": "CoSi₂(111)", "about": "Part of a network of reactions for the thermal atomic layer deposition of CoSi2 on itself. The slab was cut from the crystal at rev-vdW-DF2's lattice (a = 5.349 Å), and is 10.7 Å thick, with its lowest 50% of atoms held and Si outermost. In rev-vdW-DF2 it had the lowest surface energy of 18 endings of 9 low-index faces that aren't polar, each in its smallest cell, at chemical potentials midway between those of the film's equilibria with its two neighbouring solids. In rev-vdW-DF2's tests of this slab with Cl, CO and an adatom, a finer k-mesh than the energies' moved an energy of adsorption by up to 0.02 eV (1.6%), a wider cell (where the site was the same) by 0.01 eV (1.2%), and more held layers by 0.09 eV (7.5%), where the percentages are of those energies' mean size.", "method": "Plane-wave PAW DFT in our DFT code. rev-vdW-DF2 made the structures and vibrations, from starts that learned potentials proposed, and r²SCAN+rVV10, optB88-vdW and RPBE are single points on those structures. optB88-vdW is close kin to rev-vdW-DF2, so their agreement shows little. RPBE has no dispersion, so it binds large fragments too weakly, to the slab and to each other. A star marks what is adsorbed. Energies are electronic, with no zero-point energy unless they say so. PET-MAD ran with D3 dispersion. The slab is Co48Si96, with its lowest 72 atoms held, in a cell of 1.49 nm² by 30 Å, with a dipole correction. Its k-mesh is 2×2 shifted for structures and 3×3 shifted for energies, which are extrapolated from a Gaussian smearing of 0.2 eV. Each energy had a search for lower electronic states. rev-vdW-DF2's also tested for a magnet, and the other methods have spin only where it found one. In a bond or a structure the slab's atoms are marked (s) and the layer's (l), and z is from the slab's highest atom under the layer alone. Atoms count as bonded within 1.22 times the sum of their covalent radii plus 0.1 Å, and hollows of different stacking aren't told apart. Wavenumbers are with the slab held still, so by the reduced mass the stretch of a bond to one of its atoms is too low, by up to about half where that atom is much the lighter. The layer is held still too, so the stretch of a heavy atom's bond to one of its light atoms can be several times too low. The layer's copies are spectators, and whatever the equation names is added to them. Every structure has that same count, which stay whole on the slab but are arranged anew, and its energy is taken against the layer alone, as its own search arranged it, which needn't be the lowest way. What is added can squeeze the spectators into the rest of a small cell, which can cost more than on a wide face at this coverage. Only a metal atom that is added, bare or in a complex, may bond to spectators, and not if one of its ligands is their like. Any other bond to one counts as another species, and so as another step. Whether such a layer would form, or last at a process's temperature, isn't tested here. Each reactant and product is at its lowest found, in a cell of its own with the whole layer. But SiHCl3* was sought by landing the free molecule, so a lower form may lie behind a barrier. A path may pass through such a form, and the values still count from the given one.", "the_layer_alone_in_rev-vdW-DF2": {"copies_by_their_bonds": {"C to 1 Co and 1 Si (×2); C to 1 Si": 1, "C to 1 Co and 1 Si; C to 1 Si (×2)": 1, "C to 1 Co; C to 1 Co and 1 Si; C to 1 Si": 1, "C to 1 Co; C to 1 Si (×2)": 1, "C to 1 Si": 1}}, "search": "The learned potential PET-MAD began 18 scans and 40 guesses with the bonds half made, tried tops in 64 further arrangements of the spectators, and refined the lowest. DFT tried 3 of its lowest paths, and a lower one may exist. Moves between sites, of the spectators too, are taken to be faster than the step.", "known_errors": ["Against 15 barriers of small molecules on Ru, Rh, Ir and NiAl, derived from measurements (three are those of functionals that match molecular beams, one of them RPBE), the mean absolute error was 0.41 eV (46% of the mean size) in rev-vdW-DF2, 0.50 (55%) in r²SCAN+rVV10, 0.35 (39%) in optB88-vdW and 0.16 (18%) in RPBE. On average rev-vdW-DF2 put the 7 from the gas 0.56 eV (77%) too low, the 5 splittings on the surface 0.29 eV (31%) too low and the 3 recombinations 0.28 eV (22%) too high. In rev-vdW-DF2, 29 differences between them of over 0.2 eV (0.87 on average) were 58% off, and 86% had the right sign. So rev-vdW-DF2 missed our pass mark (0.2 eV and 25%, with differences under 50% off and 85% right in sign). RPBE met it. Trends between faces are barely tested. No measured case had a halogen, a precursor or a large ligand, or was on Mo or a silicide.", "That check is of clean faces. Among spectators only two values were checked, water's binding among O on Ru and CO's barrier to burning among O on Rh (with 0.44 of a layer, against the measured 0.5), and the mean absolute error was 0.18 eV (20% of the mean size) in rev-vdW-DF2, 0.33 (37%) in r²SCAN+rVV10, 0.18 (21%) in optB88-vdW and 0.27 (30%) in RPBE. These are too few for a pass.", "A lower arrangement may exist. A fragment that is no step's reactant has seldom had such a start.", "Of 161 random states and tops on covered faces, a search twice as long from another seed found one lower by over 0.1 eV for 29 (18%), by 1.12 eV at most, and only a higher one for 25. It found one for 1 of the 2 that had none.", "In 14 random cases with no spin in the narrower cells, VASP's r²SCAN+rVV10 gave the saddles' heights over their two ends within 0.008 eV of this program's on average (1.0% of their mean size), and 0.04 eV at worst."], "outcome": "The top is a saddle that was converged on DFT's forces, with a negative curvature along its mode. DFT relaxations from its two sides gave the structures before and after it. Those could stop at 0.05 eV/Å, so either may be a shelf and no true minimum.", "top_above_the_reactants_eV": {"covered": {"rev-vdW-DF2": 1.87, "r²SCAN+rVV10": 2.01, "optB88-vdW": 1.65, "RPBE": 1.91, "range": "0.36 eV, 19% of their mean size (0.36 eV without RPBE)"}, "clean": {"rev-vdW-DF2": 1.02, "r²SCAN+rVV10": 1.0, "optB88-vdW": 1.11, "RPBE": 1.32}}, "top_above_the_free_molecule_eV": {"covered": {"rev-vdW-DF2": 1.46, "r²SCAN+rVV10": 1.57, "optB88-vdW": 1.07, "RPBE": 2.18, "range": "1.11 eV, 71% of their mean size (0.50 eV without RPBE)", "signs": "agree"}, "clean": {"rev-vdW-DF2": 0.63, "r²SCAN+rVV10": 0.59, "optB88-vdW": 0.61, "RPBE": 1.54}}, "top_above_the_products_eV": {"covered": {"r²SCAN+rVV10": 2.24, "optB88-vdW": 1.78, "RPBE": 0.84}, "clean": {"rev-vdW-DF2": 1.79, "r²SCAN+rVV10": 1.96, "optB88-vdW": 1.72, "RPBE": 1.68}}, "reaction_energy_eV": {"covered": {"r²SCAN+rVV10": -0.22, "optB88-vdW": -0.13, "RPBE": 1.06, "signs": "differ, but only by RPBE's"}, "clean": {"rev-vdW-DF2": -0.77, "r²SCAN+rVV10": -0.96, "optB88-vdW": -0.62, "RPBE": -0.36}}, "rates": {"about": "By transition-state theory, at kT/h over the highest in free energy of the top and the two sides, with no tunnelling, diffusion or count of equivalent paths. Where two fragments meet, a constant is per site, and is to be multiplied by both coverages. The adsorbate's atoms vibrate harmonically on a rigid slab, with imaginary modes and those under 50 cm⁻¹ raised to that, which understates the entropy of what is loosely bound. They leave out the layer's own vibrations and the entropy of its arrangements.", "°C": [200, 300, 400], "forward": {"rev-vdW-DF2_zero_point_change_to_the_top_eV": -0.07, "rev-vdW-DF2_prefactor_over_the_top_at_300_°C_per_s": "4.3e+12", "log10_rate_constant_per_s": {"rev-vdW-DF2": [-6.7, -3.3, -0.8], "r²SCAN+rVV10": [-8.1, -4.5, -1.9], "optB88-vdW": [-4.3, -1.3, 0.8], "RPBE": [-7.0, -3.5, -1.1], "range": [3.8, 3.2, 2.7], "range_without_RPBE": [3.8, 3.2, 2.7]}}, "backward": {"rev-vdW-DF2_zero_point_change_to_the_top_eV": -0.05, "rev-vdW-DF2_prefactor_over_the_top_at_300_°C_per_s": "1.1e+14", "log10_rate_constant_per_s": {"rev-vdW-DF2": [-6.5, -2.8, -0.3], "r²SCAN+rVV10": [-9.3, -5.2, -2.3], "optB88-vdW": [-4.4, -1.2, 1.1], "RPBE": [5.5, 7.1, 8.2], "range": [14.8, 12.3, 10.5], "range_without_RPBE": [4.9, 4.0, 3.4]}}, "from_the_gas": {"about": "Of an ideal gas that is trapped at every collision, and then either leaves or takes this step, on 15 sites a nm². It assumes a free way to where the path begins, which may be a ready hole in the layer, so the real chance may be orders of magnitude lower.", "collisions_per_site_and_s_at_10_Pa": [6900.0, 6300.0, 5800.0], "log10_chance_per_collision_if_the_way_in_is_free": {"rev-vdW-DF2": [-18.8, -16.0, -13.9], "r²SCAN+rVV10": [-20.0, -17.0, -14.8], "optB88-vdW": [-14.7, -12.6, -11.0], "RPBE": [-26.5, -22.3, -19.3], "range": [11.8, 9.7, 8.3], "range_without_RPBE": [5.3, 4.4, 3.8]}}}, "in_rev-vdW-DF2": {"apart": {"SiHCl3*": "it lies clear of the slab", "Cl*": "Cl to 1 Si", "SiHCl2*": "Si to 1 Co and 2 Si"}, "along_the_path": {"before": {"eV_against_the_top_on_the_structures_mesh": -1.56, "parting_Si2–Cl4_Å": 2.04, "bonded": "it lies clear of the slab"}, "top": {"eV_against_the_top_on_the_structures_mesh": 0.0, "parting_Si2–Cl4_Å": 2.94, "bonded": "Cl to 1 Co and 1 Si"}, "after": {"eV_against_the_top_on_the_structures_mesh": -0.04, "parting_Si2–Cl4_Å": 3.5, "bonded": "Cl to 1 Co and 1 Si"}}, "at_the_top": {"bonds_to_the_slab_Å": {"Cl4–Si(s)": [2.49], "Cl4–Co(s)": [2.62]}, "own_bonds_Å": {"Cl1–Si2": 2.11, "Si2–H3": 1.51, "Si2–Cl5": 2.13}, "bader_charge_e": -0.73, "bader_charges_e": {"Cl1": -0.72, "Si2": 1.88, "H3": -0.61, "Cl4": -0.55, "Cl5": -0.73}, "work_function_eV": {"the_layer_alone": 3.71, "with_it": 4.62}, "moment_of_the_cell_μB": 0.49, "wavenumbers_cm-1": "92i 40 50 58 74 86 88 131 151 180 412 466 642 721 2036", "to_the_nearest_spectators_Å": ["Cl4–H(l) 2.65", "Cl4–H(l) 2.85", "Si2–H(l) 2.92"], "structure_Å": "Cl1 0.00 0.00 6.40; Si2 0.54 0.81 4.52; H3 -0.09 2.18 4.58; Cl4 -0.18 0.34 1.70; Cl5 2.61 1.25 4.78; Co(s) 0.50 0.20 -0.82; Si(s) -1.74 0.21 -0.24; H(l) -2.09 -1.34 2.44; H(l) -2.28 2.21 2.14; H(l) 2.25 -1.50 5.02"}}, "notes": ["Some of the clean face's values are from a cell of another width.", "In RPBE the reactant lies above the free molecule at this structure, so barriers and rates from that state mean little there."], "doubts": ["Some of these results are doubtful; see the notes after them."], "notes_on_the_results": {"doubts": ["In rev-vdW-DF2 the minimum just after the top is shallow, and lies about 1.93 eV above the products' own states. The way on from there wasn't followed, so the barrier may be too low.", "Past the top one product has yet to bond to the surface. DFT didn't follow the rest of the way, so the barrier may be too low."]}, "run_times": ["a search for a fragment's layers with the learned potential PET-MAD (272 atoms): 11,290 s on 16 vCPUs (AMD EPYC).", "anneals by molecular dynamics, and relaxations with a learned potential, and not DFT (224 atoms): 123 s on one shared H100.", "relaxations with a learned potential, and not DFT (224 atoms): 2 s on one shared H100.", "rev-vdW-DF2 relaxation of a slab in our DFT code, 4 runs (224 atoms): 333 to 843 s each on 16 vCPUs (AMD EPYC, Intel Xeon).", "rev-vdW-DF2 single point on a slab in our DFT code, with a search for lower electronic states, 3 runs (224 to 229 atoms): 294 to 804 s each on 32 vCPUs (AMD EPYC, Intel Xeon).", "a search for a fragment's poses with the learned potential PET-MAD (149 atoms): 707 s on 16 vCPUs (AMD EPYC).", "a search for a step's saddles with the learned potential PET-MAD, 2 runs (149 to 229 atoms): 1,639 to 4,122 s each on 16 vCPUs (Intel Xeon).", "a search for a fragment's poses among spectators with the learned potential PET-MAD (229 atoms): 1,804 s on 16 vCPUs (Intel Xeon).", "rev-vdW-DF2 search for a saddle and its ends in our DFT code, with the learned potential PET-MAD choosing the steps (229 atoms): 1,935 s on 16 vCPUs (AMD EPYC).", "r²SCAN+rVV10 single point on a slab in our DFT code, with a search for lower electronic states, 2 runs (224 to 229 atoms): 232 to 586 s each on 32 vCPUs (AMD EPYC).", "optB88-vdW single point on a slab in our DFT code, with a search for lower electronic states, 2 runs (224 to 229 atoms): 71 to 1,331 s each on 32 vCPUs (AMD EPYC, Intel Xeon).", "RPBE single point on a slab in our DFT code, with a search for lower electronic states, 2 runs (224 to 229 atoms): 40 to 391 s each on 32 vCPUs (AMD EPYC).", "rev-vdW-DF2 single point on a slab in our DFT code, with a search for lower electronic states (224 atoms): 77 s on 16 vCPUs (Intel Xeon).", "rev-vdW-DF2 force constants of an adsorbate by finite differences in our DFT code (229 atoms): 1,036 s on 16 vCPUs (AMD EPYC)."]}